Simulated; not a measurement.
{"formula": "BaCoAl6", "space_group": "P4/mmm", "property": "orbital make-up of the electronic states", "method": {"name": "r²SCAN, with Löwdin's projections of the states", "program": "our DFT code", "known_error": "In our tests on 61 crystals, our DFT code and VASP agreed within 0.05 eV on a centre and 1 point on a share nine times in ten, but another choice of orbitals often changes a share by 10 to 60% of itself, and typically moves a centre by 0.1 eV, or by 0.3 for an early metal's d and 0.7 for a metal's p."}, "notes": ["Our DFT code projects the states on free atoms' orbitals, made orthogonal by Löwdin's method, and our own script averages over energy, so counts and shares are approximate.", "A shell's centre is the mean energy of the middle 80% of its filled states, over all its element's atoms, and its marks are the means around their 10% and 90% points. Its count includes its share of the bonds, so a formally empty shell has one too.", "Energies are from the Fermi level, and states are counted down to −12 eV, or −17 for Ba 5p and Al 3p. A shell may have gaps between its marks, so its centre is a mean and needn't be a level. Weight in a distant band can pull a mark far out, and the centre too.", "Densities of states are of both spins, and are converged to about 5%, except beside narrow peaks and in dips. Those at the Fermi level are averaged over about 0.1 eV, so beside a steep edge they take in its tail.", "The rest of the states lies in shells that aren't named, such as most elements' outer s, or in no orbital, as between the atoms. Most metals' empty p shells aren't projected on, so their neighbours' counts and shares take in part of that weight.", "The empty d shell of Ba is projected on for the shares, and not for the counts.", "The d shell of Ba is wide enough to take in part of the neighbours' states, so its weight at the Fermi level can be too high.", "These states are calculated without spin–orbit coupling, which would split Ba 5p.", "The remaining notes are on the crystal's structure and ground state.", "r²SCAN puts the magnetic metals Cr, Fe and Co too low in energy beside many of their compounds, so one that has been made can seem unstable, most of all where that element is among its competing phases."], "values": {"filled_shells": {"Ba 5p": {"electrons_per_atom": 5.9, "centre_eV": -13.11, "lower_mark_eV": -13.4, "upper_mark_eV": -11.0}, "Co 3d": {"electrons_per_atom": 8.1, "centre_eV": -1.21, "lower_mark_eV": -2.6, "upper_mark_eV": -0.4}, "Al 3p": {"electrons_per_atom": 2.3, "centre_eV": -2.88, "lower_mark_eV": -7.2, "upper_mark_eV": -0.5}}, "states_at_the_fermi_level_per_eV_per_atom": 0.44, "mean_states_per_eV_per_atom_in_ranges_from_the_fermi_level": {"−1.5 to 0 eV": 0.81, "−0.3 to 0 eV": 0.53, "0 to 0.3 eV": 0.41, "0 to 1.5 eV": 0.26}, "shares_at_the_fermi_level_percent": {"Al 3p": 53, "Co 3d": 27, "Ba 5d": 12, "the rest": 9}, "states_at_the_fermi_level_per_eV_per_atom_of_its_element": {"Ba 5d": 0.42, "Co 3d": 0.94, "Al 3p": 0.31}}, "structure": {"cell": {"a": 4.287, "c": 8.575}, "sites": [["Ba", "1a", 0, 0, 0], ["Co", "1b", 0, 0, 0.5], ["Al", "2h", 0.5, 0.5, 0.1563], ["Al", "4i", 0, 0.5, 0.3484]], "relaxed_in": "r²SCAN", "starting_structure": "a guess, made by putting other elements into a known structure and scaling its cell"}, "ground_state": {"method": "r²SCAN", "program": "our DFT code", "energy_above_hull_meV_per_atom": 175, "magnetic_order": "none"}, "notes_on_the_results": {"notes": ["Within 1.5 eV of the Fermi level the density of states, per eV and atom and averaged over about 0.1 eV, is highest (1.28) at −0.80 eV. It stays above half of that from −1.18 to −0.28 eV. Within 1.5 eV of the Fermi level it is lowest (0.14) at +1.10 eV."]}, "run_times": {"this_property": ["Our DFT code, r²SCAN single point with density of states, 2 runs (8 atoms, 256 k-points, 1,800-point k-mesh for the density of states): 15 to 25 s each on 4 vCPUs (AMD EPYC).", "Of these, the runs added for the analysis of the shells (methods run: r²SCAN) used 1.7 vCPU-minutes.", "Of these, the runs added for the analysis of the Fermi level (methods run: r²SCAN) used 60 vCPU-seconds.", "A calculation may also rest on runs that weren't added for it."]}}